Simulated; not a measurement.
{"formula": "La8Y2Mg", "space_group": "C2/m", "property": "optical response and colour of a metal", "method": {"name": "r²SCAN", "program": "dft", "known_error": "In our tests on 21 metals, its reflectance near 633 nm missed the measured one by 4 percentage points in the median, but by 19 to 28 in copper, TiN and AuAl₂, and in an earlier test by 38 in VN."}, "notes": ["The spectrum is that of independent particles, without local fields or spin–orbit coupling. The free electrons' damping isn't calculated, but taken as 0.1 eV. The transitions between bands are smeared by 0.1 eV, and their lifetimes, which would smooth peaks and dips, are left out.", "A reflectance is a flat surface's at normal incidence, and the colour is that of its mirror reflection in daylight. They and ε are means over polarisations. The film is free-standing and has that mean ε, and the sunlight is AM1.5G. The sphere is far smaller than the wavelength, and a value for a range is a mean over photon energy.", "r²SCAN misplaces the f levels of La, so the transitions from or to them are unreliable.", "The lowest plasmon is taken as the first energy at which ε₁ rises through zero with an ε₂ under 2, or under 5 if that zero is sharp. The strongest peak of energy loss can lie far higher. Over 8 eV ε₁ often grazes zero, so the plasmon can be many eV wide, and another zero could have counted. Its energy hasn't been tested against measurement."], "structure": {"cell": {"a": 17.324, "b": 5.836, "c": 9.207, "beta": 121.44}, "sites": [["La", "4i", 0.0835, 0, 0.4369], ["La", "4i", 0.1806, 0, 0.9382], ["La", "4i", 0.3701, 0, 0.8346], ["La", "4i", 0.4325, 0, 0.2798], ["Y", "4i", 0.2677, 0, 0.3944], ["Mg", "2a", 0, 0, 0]], "relaxed_in": "r²SCAN", "starting_structure": "a calculated one from the Alexandria database"}, "values": {"unscreened_plasma_energy_of_free_electrons_eV": 2.3, "least_unscreened_plasma_energy_over_polarisations_eV": 2.1, "polarisation_of_plasmon_and_onset": "in the direction in which the crystal conducts best", "lowest_plasmon_eV": 10.11, "interband_onset_eV": null, "reflectance_percent": {"450 nm": 67, "550 nm": 67, "633 nm": 67, "650 nm": 67}, "permittivity_at_633_nm": {"ε1": -11, "ε2": 21}, "interband_ε2": {"0.5 eV": 105, "0.75 eV": 68, "1 eV": 48, "1.25 eV": 37, "1.5 eV": 29, "2 eV": 20, "3 eV": 7.9, "5 eV": 3.5}, "plasmonic_quality_−ε1/ε2_at_633_nm": 0.55, "colour_CIELAB": {"L*": 85, "a*": 0, "b*": 0, "C*": 0}, "sunlight_absorbed_by_an_opaque_piece_percent": 31, "daylight_through_a_10_nm_film_percent": 22, "width_of_hyperbolic_range_eV": 0.0, "absorption_of_a_small_sphere_in_water_um2_per_um3": {"400 to 700 nm": 16, "700 to 1350 nm": 4.1}, "mean_interband_ε2_from_800_to_2500_nm": 53}, "ground_state": {"method": "r²SCAN", "program": "dft", "energy_above_hull_meV_per_atom": 70, "magnetic_order": "none", "kind_of_order_is_decided_in_this_method": false}, "notes_on_the_results": {"notes": ["The free electrons' plasma energy is 2.30 eV (2.5 along b, 2.2 at 45° from a and 2.1 at 14° from c). The plasmon is given for light polarised in the direction in which the crystal conducts best. With the transitions between bands, the lowest plasmon lies at 10.11 eV, where that polarisation's ε₁ rises through zero and ε₂, with the free electrons' part, is 0.66.", "For light polarised in the direction in which the crystal conducts best, the ε₂ of the transitions between bands is already over 1 at 0.3 eV, the lowest energy that is looked at, so no onset is given. A clear window, in which it stays under 1 just above the plasmon, is looked for only where the plasmon lies under 5 eV.", "At 633 nm, depending on the polarisation, the reflectance runs from 65 to 69%, a contrast of 3 points by the unrounded values.", "The absorption of a small sphere of it in water has no strong, clear peak between 0.5 and 5 eV, but rises to 148 μm² per μm³ by 5 eV. The sphere's plasmon needs ε₁ near −3.5 and a small ε₂."]}, "run_times": {"this_property": ["r²SCAN single point with independent-particle optics (11 atoms, 200 k-points, 100-point k-mesh for the optics, 273 bands, k·p interpolation between the k-points): 75 s on 16 vCPUs (AMD EPYC)."]}}